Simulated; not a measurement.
{"formula": "Ca2InAlS5", "space_group": "Cmc2_1", "property": "large polarons", "method": {"name": "r²SCAN, by Fröhlich's model and Feynman's solution of it, from the band masses, the Born charges and the vibrations at Γ", "program": "dft", "known_error": "In our tests on six simple semiconductors and halides, the electrons' coupling lay within 20% of the value that follows from measurements in five (listed by Devreese, arXiv:cond-mat/0004497) and was half of it in CuCl (whose measured phonon we took from memory), and holes, edges of d or f bands and compounds of Pb, Bi or Po weren't tested."}, "notes": ["Spin–orbit coupling is left out. Where an edge is made of the levels of In, other than s levels, it can change that carrier's mass severalfold, and the other values change with the mass.", "Masses are in electron masses, at the polar phonons' energy from each band edge, and α is the Fröhlich coupling. The model leaves out short-range forces, which can trap a carrier whatever its α.", "Here k is in the reciprocal vectors of the cell that is given.", "The remaining notes are on the crystal's structure and ground state.", "The gap in r²SCAN is typically 20 to 30% too narrow, by our tests."], "structure": {"cell": {"a": 3.785, "b": 17.015, "c": 12.076}, "sites": [["Ca", "4a", 0, 0.106, 0], ["Ca", "4a", 0, 0.1275, 0.3491], ["In", "4a", 0, 0.2147, 0.634], ["Al", "4a", 0, 0.4409, 0.2347], ["S", "4a", 0, 0.045, 0.6301], ["S", "4a", 0, 0.2824, 0.987], ["S", "4a", 0, 0.3127, 0.284], ["S", "4a", 0, 0.3609, 0.6675], ["S", "4a", 0, 0.4981, 0.8955]], "relaxed_in": "r²SCAN", "starting_structure": "a calculated one from the Alexandria database"}, "values": {"electron_frohlich_coupling": 2.28, "electron_polaron_binding_meV": 80, "electron_polaron_mass_m_e": 1.3, "hole_frohlich_coupling": 3.32, "hole_polaron_binding_meV": 120, "hole_polaron_mass_m_e": 3.9, "mean_longitudinal_polar_phonon_meV": 34}, "ground_state": {"method": "r²SCAN", "program": "dft", "energy_above_hull_meV_per_atom": 37, "magnetic_order": "none"}, "notes_on_the_results": {"notes": ["ε∞ is 5.51 and ε₀ is 16.1, and 1/ε∞ − 1/ε₀, as a mean over directions, is 0.119. The longitudinal polar modes that screen most lie between 16 and 56 meV. One mean stands for them only roughly.", "Electrons, at a point near k = (0.4, 0, 0): the conductivity mass is 0.81, and α uses ⟨√m⟩² = 0.86. Summed over the polar modes, α is 2.28, and with a mean phonon of 34 meV the length √(ħ/2mω) is 11.4 Å. The polaron is bound by 79.9 meV, and its mass is 1.3. At 0.25 Å⁻¹ from this edge the band is still within 0.04 eV of it, where even the heaviest fitted mass would put it 0.16 eV away. So the band is flatter along that way than the model takes it to be, or has another valley there, and these carriers' values are rough. Another valley at Γ, 0.06 eV further from the gap, is left out.", "Holes, at a point near k = (0.2, 1, 0): the conductivity mass is 1.6, and α uses ⟨√m⟩² = 1.9. Summed over the polar modes, α is 3.32, and with a mean phonon of 34 meV the length √(ħ/2mω) is 7.7 Å. The polaron is bound by 120 meV, and its mass is 3.9. With the band's anisotropy, the coupling adds to the polaron's mass, to first order, as α = 4.31 would in a round band. By direction and band, the masses run from about 0.68 to 5.3 or more, so one mass stands for them only roughly. Another valley at Γ, 0.09 eV further from the gap, is left out.", "Each band within 0.12 eV of an edge is calculated out to 0.4 Å⁻¹ from it, and interpolated smoothly between the calculated directions. The conductivity mass is from the carriers' mean squared speed in those bands, by Boltzmann's weights. Their kT is set to two fifths of the phonons' energy, so that a parabolic band's current would be carried at that energy.", "For the coupling and the range of masses, a band is taken as a parabola in each direction, which understates α and the polaron's mass where it flattens further out. Where it doesn't reach the phonons' energy, the parabola is fitted where it comes nearest to that, and is rough. In the coupling, a split-off band counts by its Boltzmann factor at 300 K, or is left out if it's over 0.04 eV away and flat in some direction. A polaron's mass is the conductivity mass times the factor that Feynman's whole solution gives for the ellipsoid that best fits its band."]}, "run_times": {"this_property": ["r²SCAN DFPT Γ-point phonons, permittivity and Born charges with their ground state (18 atoms, 81 k-points, further k-points of its own for the field's response): 80 s on 16 vCPUs (AMD EPYC).", "r²SCAN single point with band energies, 2 runs (18 atoms, 24 k-points, bands at 99 k-points): 13 to 16 s each on 16 vCPUs (AMD EPYC).", "r²SCAN single point with band energies, 4 runs (18 atoms, 24 k-points): from 10 s (bands at 4 k-points) to 31 s (bands at 1 k-point) on 4 vCPUs, summing to 88 s.", "Together these used 35 vCPU-minutes."]}}